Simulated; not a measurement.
{"formula": "(NH4)2PO3F", "space_group": "Pna2_1", "property": "electric field gradients and quadrupole couplings", "method": {"name": "r²SCAN+rVV10", "program": "dft", "known_error": "In our tests on 74 crystals, 83 quadrupole couplings of various elements lay typically 10% from the measured ones, and within 25% four times in five, though small ones can be far off."}, "notes": ["The gradients are for atoms at rest. Vzz is the tensor's principal value of largest size. A coupling is the size of eQVzz/h, for the isotope's tabulated quadrupole moment Q (Stone, IAEA, INDC(NDS)-0833, 2021). A site's number counts its element's sites in the structure's order.", "Our tests had no ²H, and no ¹⁴N in a molecule. Where water or a CH₃, NH₃ or NH₄ group turns, a measured coupling is an average, and can be far smaller.", "The remaining notes are on the crystal's structure and ground state.", "In a crystal of molecules, the gap in r²SCAN+rVV10 was typically 35 to 45% narrower than by G₀W₀ in our tests."], "structure": {"cell": {"a": 7.865, "b": 11.289, "c": 5.943}, "sites": [["N", "4a", 0.0908, 0.1884, 0], ["N", "4a", 0.1403, 0.5395, 0.0041], ["H", "4a", 0.0303, 0.8245, 0.563], ["H", "4a", 0.0098, 0.5291, 0.0188], ["H", "4a", 0.0905, 0.2175, 0.8373], ["H", "4a", 0.1589, 0.1098, 1.0085], ["H", "4a", 0.1557, 0.2498, 0.0981], ["H", "4a", 0.1726, 0.6255, 0.0519], ["H", "4a", 0.1766, 0.5232, 0.8391], ["H", "4a", 0.2009, 0.4774, 0.1043], ["P", "4a", 0.1883, 0.8736, 0.9859], ["O", "4a", 0.2012, 0.7704, 0.1436], ["O", "4a", 0.2144, 0.4842, 0.5569], ["O", "4a", 0.2143, 0.8464, 0.7378], ["F", "4a", 0.0065, 0.0844, 0.498]], "relaxed_in": "r²SCAN+rVV10", "starting_structure": "a measured one from the Crystallography Open Database"}, "values": {"sites": {"N1": {"Vzz_1e21_V_per_m2": 0.75, "asymmetry": 0.45, "Vzz_axis": "towards a neighbouring H", "isotope": "14N", "quadrupole_coupling_size_MHz": 0.372, "highest_NQR_line_MHz": 0.321}, "N2": {"Vzz_1e21_V_per_m2": -0.27, "asymmetry": 0.65, "Vzz_axis": "towards a neighbouring H", "isotope": "14N", "quadrupole_coupling_size_MHz": 0.131, "highest_NQR_line_MHz": 0.12}, "H1": {"Vzz_1e21_V_per_m2": 2.67, "asymmetry": 0.01, "isotope": "2H", "quadrupole_coupling_size_MHz": 0.184, "highest_NQR_line_MHz": 0.139}, "H2": {"Vzz_1e21_V_per_m2": 2.55, "asymmetry": 0.01, "isotope": "2H", "quadrupole_coupling_size_MHz": 0.177, "highest_NQR_line_MHz": 0.133}, "H3": {"Vzz_1e21_V_per_m2": 3.22, "asymmetry": 0.04, "isotope": "2H", "quadrupole_coupling_size_MHz": 0.222, "highest_NQR_line_MHz": 0.169}, "H4": {"Vzz_1e21_V_per_m2": 2.52, "asymmetry": 0.01, "isotope": "2H", "quadrupole_coupling_size_MHz": 0.174, "highest_NQR_line_MHz": 0.131}, "H5": {"Vzz_1e21_V_per_m2": 2.44, "asymmetry": 0.01, "isotope": "2H", "quadrupole_coupling_size_MHz": 0.168, "highest_NQR_line_MHz": 0.127}, "H6": {"Vzz_1e21_V_per_m2": 2.36, "asymmetry": 0.02, "isotope": "2H", "quadrupole_coupling_size_MHz": 0.163, "highest_NQR_line_MHz": 0.123}, "H7": {"Vzz_1e21_V_per_m2": 2.51, "asymmetry": 0.01, "isotope": "2H", "quadrupole_coupling_size_MHz": 0.174, "highest_NQR_line_MHz": 0.131}, "H8": {"Vzz_1e21_V_per_m2": 2.61, "asymmetry": 0.0, "isotope": "2H", "quadrupole_coupling_size_MHz": 0.18, "highest_NQR_line_MHz": 0.135}, "P": {"Vzz_1e21_V_per_m2": 8.41, "asymmetry": 0.26}, "O1": {"Vzz_1e21_V_per_m2": 7.78, "asymmetry": 0.14, "isotope": "17O", "quadrupole_coupling_size_MHz": 4.82, "highest_NQR_line_MHz": 1.44}, "O2": {"Vzz_1e21_V_per_m2": 8.1, "asymmetry": 0.28, "isotope": "17O", "quadrupole_coupling_size_MHz": 5.01, "highest_NQR_line_MHz": 1.48}, "O3": {"Vzz_1e21_V_per_m2": 8.13, "asymmetry": 0.18, "isotope": "17O", "quadrupole_coupling_size_MHz": 5.03, "highest_NQR_line_MHz": 1.5}, "F": {"Vzz_1e21_V_per_m2": 16.1, "asymmetry": 0.02}}}, "ground_state": {"method": "r²SCAN+rVV10", "program": "dft", "energy_above_hull_meV_per_atom": 0, "magnetic_order": "none"}, "notes_on_the_results": {"notes": ["By Löwdin's projections, N1's p orbital along the axis of Vzz holds 1.40 electrons, and the two across it 1.43 each on average; N2's p orbital along the axis of Vzz holds 1.43 electrons, and the two across it 1.42 each on average. These counts move charge from anions to cations, so they compare only between sites with like neighbours, and to about 0.03 electron. In our tests an imbalance of under 0.2 electron followed the gradient poorly."]}, "run_times": {"this_property": ["r²SCAN+rVV10 single point with electric field gradients (60 atoms, 80 k-points): 19 s on 16 vCPUs (AMD EPYC).", "r²SCAN+rVV10 single point (60 atoms, 80 k-points): 27 s on 16 vCPUs (AMD EPYC).", "Together these used 12 vCPU-minutes."]}}